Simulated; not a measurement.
{"material": "Al0.67Sc0.33N with Ga on 16.7% of the cation sites, as a (0001) film at -1% biaxial strain", "wanted": "its permittivity, stiffness and piezoelectric constants", "series": ["Al0.67Sc0.33N with 8 X on cation sites, in a cell of 48 formula units, as a film at -1% strain: the element X changes", "Al0.67Sc0.33N with n Ga on cation sites, in a cell of 48 formula units, as a film at -1% strain: the number n changes", "Al0.67Sc0.33N with 8 Ga on cation sites, in a cell of 48 formula units, as a film: the strain changes"], "method": "Plane-wave PAW DFT in our DFT code, at 0 K, in a neutral periodic cell of 48 formula units, Al24Sc16Ga8N48, with a smooth cutoff centred at 570 eV (510 in HSE06). Structures were searched with the learned potential PET-MAD, and relaxed on the forces of r²SCAN+rVV10. The cations are in one fixed quasi-random arrangement. The film is a bulk cell with no surfaces, whose plane is held at this strain from the same composition's stress-free wurtzite phase (positive is tensile). Its height is free. Values in r²SCAN, PBEsol and LDA are each relaxed again in that functional, on its own lattice. Gaps are between the last filled and the first empty level on four k-points that include Γ, after a search for lower electronic states, and HSE06's are on the r²SCAN+rVV10 structures. Optical permittivities and Born charges are by perturbation theory, on k-points that our DFT code refines. The ions' harmonic response, the stiffness and the Berry phases are by finite differences on the k-point (¼, ¼, ¼).", "definitions": "Permittivities are relative and at fixed strain, stiffnesses are at fixed field, and piezoelectric constants are the proper ones. All are those of one domain, with no part from moving walls, hopping defects or a change of phase. Axis 3 is c, from a cation to the anion that it bonds along c, and the tensors are averaged about it. d33f = e33/C33 and e31f = e31 − e33·C13/C33 are a clamped film's, kt² = e33²/(e33² + ε₀·ε33·C33), and the sound speed is the longitudinal one at open circuit. Stiffnesses are the slopes of the stress in the strained state, and C13 is that of σ3. The effective polar frequency is that at which one vibration with all the Born charges' strength would give the ions' part of the permittivity. The shifts are means along axis 3, for a field or a strain along it, and linearity is tested only there. Coordinations are Hoppe's effective ones.", "known_errors": ["Mean errors of r²SCAN+rVV10 against measurements at room temperature, with marks that were set beforehand: undoped wurtzites' stiffness, 5% on 15 values (mark 10%); undoped wurtzites' piezoelectric constants, 17% on 6 values (mark 20%); undoped wurtzites' static permittivity, 8% on 5 values (mark 15%); AlScN's stiffness, 5% on 14 values (mark 10%) and 8% on 6 changes with doping (mark 50%); AlScN's piezoelectric constants e, 10% on 11 values (mark 20%) and 22% on 2 changes with doping (mark 50%); AlScN's piezoelectric constants d, 13% on 7 values (mark 30%); d33 in wurtzite alloys other than AlScN, 57% on 4 values (mark 30%), which misses; their gain in d33, 37% on 6 changes with doping (mark 50%); AlN alloys' coupling, 36% on 7 values (mark 30%) and 65% on 2 changes with doping (mark 50%), which misses; AlN alloys' sound speed, 6% on 5 values (mark 7%) and 20% on 3 changes with doping (mark 50%); AlN alloys' static permittivity, 19% on 8 values (mark 20%); wurtzites' optical permittivity, 12% on 11 values (mark 10%) and 37% on 5 changes with doping (mark 50%), which misses.", "For AlN and its alloys alone, the sizes were off by these amounts: static permittivity −35 to +15% (9 values); constants e −13 to +24% (14 values); constants d −22 to +28% (9 values); coupling −4 to +94% (7 values); stiffness −16 to +14% (19 values); optical permittivity −6 to −3% (3 values).", "Most alloys' measured values are films' or resonators', and laboratories differ by up to about half, so that error may not all be the method's. Strained films, GaN's piezoelectric constants and hosts other than AlN, GaN and ZnO weren't checked against measurements.", "Against denser k-meshes, in three alloys, the semilocal permittivities, stiffnesses and e33 moved by 0.2% at most, and the shears' e by under 2%.", "In 8 polar cells VASP, along our DFT code's patterns of shifts, differed on average by 12.6% in the ions' part of ε33, 1.2% in e33 and 0.3% in C33.", "In 12 nitride alloys, the standard deviation between two or three quasi-random arrangements was 0 to 8% in e33, 1 to 12% in d33f and 0 to 5% in ε33."], "phases": {"wurtzite": {"static_permittivity_33": {"r²SCAN+rVV10": 12.32, "r²SCAN": 12.33, "PBEsol": 13.08, "LDA": 12.87}, "static_permittivity_11": {"r²SCAN+rVV10": 9.61, "r²SCAN": 9.65, "PBEsol": 10.18, "LDA": 9.98}, "optical_permittivity_33": {"r²SCAN+rVV10": 5.36, "r²SCAN": 5.34, "PBEsol": 5.86, "LDA": 5.8}, "optical_permittivity_11": {"r²SCAN+rVV10": 5.14, "r²SCAN": 5.12, "PBEsol": 5.58, "LDA": 5.53}, "e33_C_per_m2": {"r²SCAN+rVV10": 1.97, "r²SCAN": 1.88, "PBEsol": 2.03, "LDA": 2.18}, "e31_C_per_m2": {"r²SCAN+rVV10": -0.73, "r²SCAN": -0.7, "PBEsol": -0.74, "LDA": -0.77}, "e15_C_per_m2": {"r²SCAN+rVV10": -0.32, "r²SCAN": -0.31, "PBEsol": -0.33, "LDA": -0.34}, "d33f_pm_per_V": {"r²SCAN+rVV10": 8.14, "r²SCAN": 7.64, "PBEsol": 9.08, "LDA": 9.55}, "e31f_C_per_m2": {"r²SCAN+rVV10": -1.82, "r²SCAN": -1.7, "PBEsol": -1.93, "LDA": -2.12}, "thickness_coupling_kt2_percent": {"r²SCAN+rVV10": 12.8, "r²SCAN": 11.6, "PBEsol": 13.7, "LDA": 15.4}, "C33_GPa": {"r²SCAN+rVV10": 243, "r²SCAN": 246, "PBEsol": 224, "LDA": 228}, "C11_GPa": {"r²SCAN+rVV10": 315, "r²SCAN": 314, "PBEsol": 297, "LDA": 312}, "C12_GPa": {"r²SCAN+rVV10": 157, "r²SCAN": 153, "PBEsol": 152, "LDA": 162}, "C13_GPa": {"r²SCAN+rVV10": 134, "r²SCAN": 131, "PBEsol": 131, "LDA": 141}, "C44_GPa": {"r²SCAN+rVV10": 89, "r²SCAN": 89, "PBEsol": 83, "LDA": 87}, "sound_speed_along_c_km_per_s": {"r²SCAN+rVV10": 8.48, "r²SCAN": 8.49, "PBEsol": 8.18, "LDA": 8.24}, "gap_eV": {"r²SCAN+rVV10": 3.89, "r²SCAN": 3.92, "PBEsol": 3.43, "LDA": 3.4, "HSE06": 4.78}, "lattice_constants_A": {"r²SCAN+rVV10": [3.237, 5.108], "r²SCAN": [3.24, 5.123], "PBEsol": [3.241, 5.102], "LDA": [3.217, 5.05]}, "what_explains_them_in_r²SCAN+rVV10": {"c_over_a": 1.578, "mean_u": 0.3871, "least_and_most_buckling_of_a_column_A": [0.4, 0.68], "volume_per_cation_site_A3": 23.18, "density_g_per_cm3": 3.876, "by_element": {"Al": {"coordination": 4.0, "bond_A": 1.898, "bader_charge_e": 2.49, "born_charge_11_33_e": [2.64, 2.72], "shift_against_N_pm_per_MV_per_cm": 0.23, "shift_against_N_pm_per_percent_of_strain": 0.84}, "Sc": {"coordination": 4.0, "bond_A": 2.066, "bader_charge_e": 1.88, "born_charge_11_33_e": [3.02, 3.23], "shift_against_N_pm_per_MV_per_cm": 0.4, "shift_against_N_pm_per_percent_of_strain": 2.21}, "Ga": {"coordination": 4.0, "bond_A": 1.956, "bader_charge_e": 1.64, "born_charge_11_33_e": [2.65, 2.84], "shift_against_N_pm_per_MV_per_cm": 0.29, "shift_against_N_pm_per_percent_of_strain": 0.78}, "N": {"coordination": 3.8, "bond_A": 1.948, "bader_charge_e": -2.15, "born_charge_11_33_e": [-2.77, -2.91]}}, "mean_stress_in_the_plane_GPa": -3.1, "effective_polar_frequency_11_33_per_cm": [603, 506], "ions'_part_of_the_permittivity_33": {"linear": 6.96, "between fields of ±1 MV/cm": 6.95}, "with_the_ions_clamped": {"e33_C_per_m2": -0.68, "C33_GPa": 378}, "ions'_part_of_e33_C_per_m2": {"linear": 2.65, "between strains of ±0.5%": 2.65}}}}, "changes": {"from": "Al0.67Sc0.33N with Ga on 16.7% of the cation sites, as a (0001) film at 0% biaxial strain", "the wurtzite phase's static permittivity along c": {"r²SCAN+rVV10": -0.73, "r²SCAN": -0.7, "PBEsol": -0.83, "LDA": -0.85, "methods_agree_on_the_sign": "yes"}, "the wurtzite phase's e33, in C/m²": {"r²SCAN+rVV10": -0.37, "r²SCAN": -0.35, "PBEsol": -0.4, "LDA": -0.42, "methods_agree_on_the_sign": "yes"}, "the wurtzite phase's d33 with its plane clamped, in pm/V": {"r²SCAN+rVV10": -2.65, "r²SCAN": -2.5, "PBEsol": -3.25, "LDA": -3.42, "methods_agree_on_the_sign": "yes"}, "the wurtzite phase's thickness coupling kt², in %": {"r²SCAN+rVV10": -5.1, "r²SCAN": -4.8, "PBEsol": -5.9, "LDA": -6.3, "methods_agree_on_the_sign": "yes"}, "the wurtzite phase's C33, in GPa": {"r²SCAN+rVV10": 26, "r²SCAN": 26, "PBEsol": 27, "LDA": 28, "methods_agree_on_the_sign": "yes"}}, "r²SCAN+rVV10_structure_of_the_wurtzite_phase": {"cell_A": [[9.711, 0.0, 0.0], [0.0, 11.213, 0.0], [0.0, 0.0, 10.217]], "fractional_positions": {"Al": "0.9993 0.0094 0.9998; 0.1660 0.2434 0.0016; 0.9974 0.1600 0.2491; 0.9944 0.0069 0.5026; 0.9945 0.1672 0.7526; 0.1583 0.9257 0.2555; 0.9913 0.4955 0.5089; 0.9962 0.6697 0.7460; 0.1597 0.9209 0.7496; 0.3333 0.1675 0.2589; 0.5053 0.4078 0.2586; 0.5101 0.2494 0.4980; 0.3385 0.4961 0.0088; 0.5003 0.7482 0.9996; 0.5084 0.9200 0.2563; 0.5108 0.7502 0.5040; 0.5040 0.9133 0.7465; 0.8331 0.2443 0.9992; 0.6696 0.1617 0.2564; 0.8325 0.2483 0.5033; 0.6730 0.1637 0.7469; 0.8367 0.9227 0.2549; 0.6749 0.5000 0.5033; 0.8391 0.9227 0.7479", "Sc": "0.1617 0.4102 0.2409; 0.9974 0.4962 0.9853; 0.1595 0.7553 0.0004; 0.1594 0.7544 0.4945; 0.3327 0.9975 0.0051; 0.5020 0.2523 0.0036; 0.3366 0.9991 0.4859; 0.3310 0.1637 0.7385; 0.5058 0.4159 0.7430; 0.3381 0.6718 0.2416; 0.3329 0.4961 0.4898; 0.3338 0.6696 0.7516; 0.6689 0.9996 0.9952; 0.8318 0.4105 0.2498; 0.8328 0.7560 0.9927; 0.6687 0.6692 0.2483", "Ga": "0.1547 0.2519 0.5007; 0.1637 0.4137 0.7555; 0.9945 0.6718 0.2574; 0.6728 0.9997 0.5036; 0.8317 0.4115 0.7499; 0.6615 0.4977 0.0016; 0.8297 0.7523 0.5054; 0.6718 0.6694 0.7514", "N": "0.9979 0.0017 0.1883; 0.1651 0.2302 0.1888; 0.9905 0.1659 0.4370; 0.1463 0.4163 0.4427; 0.9993 0.0064 0.6890; 0.1483 0.2518 0.6916; 0.9995 0.1716 0.9404; 0.1816 0.4068 0.9535; 0.9952 0.5121 0.1855; 0.1575 0.7633 0.2078; 0.9857 0.6551 0.4488; 0.1484 0.9297 0.4380; 0.9981 0.5030 0.6993; 0.1537 0.7580 0.7007; 0.9975 0.6667 0.9274; 0.1540 0.9290 0.9355; 0.3360 0.0005 0.2194; 0.5025 0.2435 0.2094; 0.3352 0.1834 0.4473; 0.5193 0.4111 0.4460; 0.3331 0.9835 0.6929; 0.5155 0.2403 0.6835; 0.3265 0.1687 0.9415; 0.4950 0.4242 0.9435; 0.3469 0.4887 0.1993; 0.5051 0.7682 0.1820; 0.3468 0.6762 0.4475; 0.5177 0.9077 0.4401; 0.3235 0.4958 0.6906; 0.5123 0.7548 0.6877; 0.3385 0.6599 0.9631; 0.4993 0.9030 0.9307; 0.6696 0.0013 0.2022; 0.8330 0.2337 0.1860; 0.6715 0.1668 0.4427; 0.8328 0.4118 0.4552; 0.6699 0.9990 0.6983; 0.8340 0.2442 0.6894; 0.6755 0.1711 0.9312; 0.8194 0.4043 0.9431; 0.6554 0.4920 0.1921; 0.8404 0.7645 0.1958; 0.6669 0.6628 0.4512; 0.8394 0.9194 0.4429; 0.6800 0.5074 0.6871; 0.8373 0.7580 0.6990; 0.6563 0.6627 0.9444; 0.8478 0.9291 0.9312"}}, "run_times": ["one phase's search with PET-MAD, and its r²SCAN+rVV10 relaxations in our DFT code, 2 runs (96 atoms): 183 to 266 s each on 4 vCPUs (AMD EPYC).", "one phase's r²SCAN+rVV10 relaxations in our DFT code as a clamped film, with starts and steps from PET-MAD (96 atoms): 95 s on 8 vCPUs (AMD EPYC).", "r²SCAN+rVV10 relaxations and responses to fields and strains, for 1 phase, in our DFT code (96 atoms): 547 s on 16 vCPUs (AMD EPYC).", "the phases relaxed again in r²SCAN, in our DFT code, with steps from PET-MAD (96 atoms): 60 s on 8 vCPUs (AMD EPYC).", "r²SCAN relaxations and responses to fields and strains, for 1 phase, in our DFT code (96 atoms): 355 s on 16 vCPUs (AMD EPYC).", "the phases relaxed again in PBEsol, in our DFT code, with steps from PET-MAD (96 atoms): 48 s on 8 vCPUs (AMD EPYC).", "PBEsol relaxations and responses to fields and strains, for 1 phase, in our DFT code (96 atoms): 277 s on 16 vCPUs (AMD EPYC).", "the phases relaxed again in LDA, in our DFT code, with steps from PET-MAD (96 atoms): 64 s on 8 vCPUs (AMD EPYC).", "LDA relaxations and responses to fields and strains, for 1 phase, in our DFT code (96 atoms): 203 s on 16 vCPUs (AMD EPYC).", "HSE06 single points in our DFT code, with a search for lower electronic states (96 atoms): 12 s on one H200."]}